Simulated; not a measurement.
{"series": "A free film of a compound in the phase tetragonal (P4₂/nmc) with (100) faces, 8 layers of cations thick, at its crystal's own lattice, with 1 × (O replaced by 2 F) on each face of the cell", "what_changes": "the compound", "about": "These values are gathered from the members' own records, and the series may have further members that aren't given here. A pair of members is compared in the methods that have both. The methods disagree on it if two put it in opposite orders, each by more than any stated margin, and it's otherwise too close to tell if one is within that margin. Signs are counted likewise. A percentage is null where the mean size is within the margin. Agreement between methods doesn't show that they're right.", "quantities": [{"quantity": "the mean surface energy of its two faces, against free HF and H2O at 0 K, in J/m²", "methods_and_checks": ["Single points, in VASP unless another code is named, on r²SCAN+rVV10 structures that the learned potential PET-MAD searched, at 0 K with static nuclei. One-shot HSE06 is HSE06's energy and levels on r²SCAN+rVV10's orbitals, without self-consistency. It hasn't been checked against measurements. A search with twice the effort, from another seed, found a lower form, by over 0.02 J/m², in 3 of 34 films with an ending or moved ions that keep their phase. The largest gain was 0.09 J/m², or 8% of their mean surface energy. The records give the forms so found, but a film with no such start may have missed as much."], "members": [{"member": "HfO2", "note": "A film that we count as having left this phase is 0.15 J/m² lower in r²SCAN+rVV10. Any faces with which it leaves its phase are passed over, so its faces needn't be those that it has at other thicknesses.", "r²SCAN+rVV10": 0.567, "r²SCAN": 0.328, "PBEsol": 0.326, "LDA": 0.462, "one-shot HSE06": 0.255, "HSE06": 0.252}, {"member": "ZrO2", "note": "A film that we count as having left this phase is 0.02 J/m² lower in r²SCAN+rVV10.", "r²SCAN+rVV10": 0.53, "r²SCAN": 0.309, "PBEsol": 0.303, "LDA": 0.441, "one-shot HSE06": 0.24}, {"member": "Hf0.5Zr0.5O2", "note": "A film that we count as having left this phase is 0.05 J/m² lower in r²SCAN+rVV10. The bare film that its change counts from is only metastable, 0.30 J/m² over one that has left the phase, in r²SCAN+rVV10.", "r²SCAN+rVV10": 0.502, "r²SCAN": 0.273, "PBEsol": 0.281, "LDA": 0.412, "one-shot HSE06": 0.21, "HSE06": 0.205}], "agreement": {"margin": 0.02, "all methods": {"on_each_member's_sign": {"agree": 3, "disagree": 0}, "on_each_pair's_order": {"agree": 2, "disagree": 0, "too_close_to_tell": 1}}, "r²SCAN against r²SCAN+rVV10": {"on_each_member's_sign": {"agree": 3, "disagree": 0}, "on_each_pair's_order": {"agree": 2, "disagree": 0, "too_close_to_tell": 1}, "mean_difference": -0.23, "mean_absolute_difference_as_percent_of_the_mean_size": 43.1, "mean_absolute_difference_in_changes_between_members_as_percent_of_their_mean_size": 27.7}, "PBEsol against r²SCAN+rVV10": {"on_each_member's_sign": {"agree": 3, "disagree": 0}, "on_each_pair's_order": {"agree": 3, "disagree": 0}, "mean_difference": -0.23, "mean_absolute_difference_as_percent_of_the_mean_size": 43.1, "mean_absolute_difference_in_changes_between_members_as_percent_of_their_mean_size": 30.8}, "LDA against r²SCAN+rVV10": {"on_each_member's_sign": {"agree": 3, "disagree": 0}, "on_each_pair's_order": {"agree": 3, "disagree": 0}, "mean_difference": -0.0947, "mean_absolute_difference_as_percent_of_the_mean_size": 17.8, "mean_absolute_difference_in_changes_between_members_as_percent_of_their_mean_size": 24.6}, "one-shot HSE06 against r²SCAN+rVV10": {"on_each_member's_sign": {"agree": 3, "disagree": 0}, "on_each_pair's_order": {"agree": 2, "disagree": 0, "too_close_to_tell": 1}, "mean_difference": -0.298, "mean_absolute_difference_as_percent_of_the_mean_size": 55.9, "mean_absolute_difference_in_changes_between_members_as_percent_of_their_mean_size": 33.8}, "HSE06 against r²SCAN+rVV10": {"on_each_member's_sign": {"agree": 2, "disagree": 0}, "on_each_pair's_order": {"agree": 1, "disagree": 0}, "mean_difference": -0.306, "mean_absolute_difference_as_percent_of_the_mean_size": 57.2, "mean_absolute_difference_in_changes_between_members_as_percent_of_their_mean_size": 27.7}}}, {"quantity": "the film's energy over the compound's usual crystal, against free HF and H2O at 0 K, in meV per cation", "methods_and_checks": ["Single points, in VASP unless another code is named, on r²SCAN+rVV10 structures that the learned potential PET-MAD searched, at 0 K with static nuclei. One-shot HSE06 is HSE06's energy and levels on r²SCAN+rVV10's orbitals, without self-consistency. It hasn't been checked against measurements. A search with twice the effort, from another seed, found a lower form, by over 0.02 J/m², in 3 of 34 films with an ending or moved ions that keep their phase. The largest gain was 0.09 J/m², or 8% of their mean surface energy. The records give the forms so found, but a film with no such start may have missed as much."], "members": [{"member": "HfO2", "note": "A film that we count as having left this phase is 0.15 J/m² lower in r²SCAN+rVV10. Any faces with which it leaves its phase are passed over, so its faces needn't be those that it has at other thicknesses.", "r²SCAN+rVV10": 290.4, "r²SCAN": 241.6, "PBEsol": 228.3, "LDA": 247.0, "one-shot HSE06": 228.7, "HSE06": 227.0}, {"member": "ZrO2", "note": "A film that we count as having left this phase is 0.02 J/m² lower in r²SCAN+rVV10.", "r²SCAN+rVV10": 215.6, "r²SCAN": 169.9, "PBEsol": 167.1, "LDA": 183.4, "one-shot HSE06": 166.7}, {"member": "Hf0.5Zr0.5O2", "note": "A film that we count as having left this phase is 0.05 J/m² lower in r²SCAN+rVV10. The bare film that its change counts from is only metastable, 0.30 J/m² over one that has left the phase, in r²SCAN+rVV10.", "r²SCAN+rVV10": 239.9, "r²SCAN": 192.6, "PBEsol": 188.0, "LDA": 203.7, "one-shot HSE06": 186.3, "HSE06": 183.7}], "agreement": {"margin": 3.0, "all methods": {"on_each_member's_sign": {"agree": 3, "disagree": 0}, "on_each_pair's_order": {"agree": 3, "disagree": 0}}, "r²SCAN against r²SCAN+rVV10": {"on_each_member's_sign": {"agree": 3, "disagree": 0}, "on_each_pair's_order": {"agree": 3, "disagree": 0}, "mean_difference": -47.3, "mean_absolute_difference_as_percent_of_the_mean_size": 19.0, "mean_absolute_difference_in_changes_between_members_as_percent_of_their_mean_size": 4.1}, "PBEsol against r²SCAN+rVV10": {"on_each_member's_sign": {"agree": 3, "disagree": 0}, "on_each_pair's_order": {"agree": 3, "disagree": 0}, "mean_difference": -54.2, "mean_absolute_difference_as_percent_of_the_mean_size": 21.8, "mean_absolute_difference_in_changes_between_members_as_percent_of_their_mean_size": 18.2}, "LDA against r²SCAN+rVV10": {"on_each_member's_sign": {"agree": 3, "disagree": 0}, "on_each_pair's_order": {"agree": 3, "disagree": 0}, "mean_difference": -37.3, "mean_absolute_difference_as_percent_of_the_mean_size": 15.0, "mean_absolute_difference_in_changes_between_members_as_percent_of_their_mean_size": 15.0}, "one-shot HSE06 against r²SCAN+rVV10": {"on_each_member's_sign": {"agree": 3, "disagree": 0}, "on_each_pair's_order": {"agree": 3, "disagree": 0}, "mean_difference": -54.7, "mean_absolute_difference_as_percent_of_the_mean_size": 22.0, "mean_absolute_difference_in_changes_between_members_as_percent_of_their_mean_size": 17.1}, "HSE06 against r²SCAN+rVV10": {"on_each_member's_sign": {"agree": 2, "disagree": 0}, "on_each_pair's_order": {"agree": 1, "disagree": 0}, "mean_difference": -59.8, "mean_absolute_difference_as_percent_of_the_mean_size": 22.6, "mean_absolute_difference_in_changes_between_members_as_percent_of_their_mean_size": 14.3}}}, {"quantity": "the film's gap, in eV", "methods_and_checks": ["Single points, in VASP unless another code is named, on r²SCAN+rVV10 structures that the learned potential PET-MAD searched, at 0 K with static nuclei. One-shot HSE06 is HSE06's energy and levels on r²SCAN+rVV10's orbitals, without self-consistency. The crystals' ionisation energies in HSE06, one-shot or self-consistent, against 9 from photoemission on oxides and GaN: 7% off on average (our mark is 10%), and 3 are too large in size; the changes between them are 71% off (mark 50%), and 24 of 27 go the right way. This missed our marks. A search with twice the effort, from another seed, found a lower form, by over 0.02 J/m², in 3 of 34 films with an ending or moved ions that keep their phase. The largest gain was 0.09 J/m², or 8% of their mean surface energy. The records give the forms so found, but a film with no such start may have missed as much. One-shot gaps are wider than self-consistent ones by 10% in TiO2, 32% in CeO2, and within 5% of them in our other compounds that had both."], "members": [{"member": "HfO2", "note": "A film that we count as having left this phase is 0.15 J/m² lower in r²SCAN+rVV10. Any faces with which it leaves its phase are passed over, so its faces needn't be those that it has at other thicknesses.", "r²SCAN+rVV10": 4.88, "one-shot HSE06": 6.1, "HSE06": 5.99}, {"member": "ZrO2", "note": "A film that we count as having left this phase is 0.02 J/m² lower in r²SCAN+rVV10.", "r²SCAN+rVV10": 4.58, "one-shot HSE06": 5.8}, {"member": "Hf0.5Zr0.5O2", "note": "A film that we count as having left this phase is 0.05 J/m² lower in r²SCAN+rVV10. The bare film that its change counts from is only metastable, 0.30 J/m² over one that has left the phase, in r²SCAN+rVV10.", "r²SCAN+rVV10": 4.62, "one-shot HSE06": 5.87, "HSE06": 5.78}], "agreement": {"margin": 0.05, "all methods": {"on_each_member's_sign": {"agree": 3, "disagree": 0}, "on_each_pair's_order": {"agree": 2, "disagree": 0, "too_close_to_tell": 1}}, "one-shot HSE06 against r²SCAN+rVV10": {"on_each_member's_sign": {"agree": 3, "disagree": 0}, "on_each_pair's_order": {"agree": 2, "disagree": 0, "too_close_to_tell": 1}, "mean_difference": 1.23, "mean_absolute_difference_as_percent_of_the_mean_size": 26.2, "mean_absolute_difference_in_changes_between_members_as_percent_of_their_mean_size": 10.0}, "HSE06 against r²SCAN+rVV10": {"on_each_member's_sign": {"agree": 2, "disagree": 0}, "on_each_pair's_order": {"agree": 1, "disagree": 0}, "mean_difference": 1.14, "mean_absolute_difference_as_percent_of_the_mean_size": 23.9, "mean_absolute_difference_in_changes_between_members_as_percent_of_their_mean_size": 19.2}}}, {"quantity": "the crystal's ionisation energy through the film's faces, as their mean, in eV", "methods_and_checks": ["Single points, in VASP unless another code is named, on r²SCAN+rVV10 structures that the learned potential PET-MAD searched, at 0 K with static nuclei. One-shot HSE06 is HSE06's energy and levels on r²SCAN+rVV10's orbitals, without self-consistency. The crystals' ionisation energies in HSE06, one-shot or self-consistent, against 9 from photoemission on oxides and GaN: 7% off on average (our mark is 10%), and 3 are too large in size; the changes between them are 71% off (mark 50%), and 24 of 27 go the right way. This missed our marks. A search with twice the effort, from another seed, found a lower form, by over 0.02 J/m², in 3 of 34 films with an ending or moved ions that keep their phase. The largest gain was 0.09 J/m², or 8% of their mean surface energy. The records give the forms so found, but a film with no such start may have missed as much. One-shot gaps are wider than self-consistent ones by 10% in TiO2, 32% in CeO2, and within 5% of them in our other compounds that had both."], "members": [{"member": "HfO2", "note": "A film that we count as having left this phase is 0.15 J/m² lower in r²SCAN+rVV10. Any faces with which it leaves its phase are passed over, so its faces needn't be those that it has at other thicknesses.", "r²SCAN+rVV10": 8.38, "one-shot HSE06": 9.09, "HSE06": 9.15}, {"member": "ZrO2", "note": "A film that we count as having left this phase is 0.02 J/m² lower in r²SCAN+rVV10.", "r²SCAN+rVV10": 8.28, "one-shot HSE06": 9.0}, {"member": "Hf0.5Zr0.5O2", "note": "A film that we count as having left this phase is 0.05 J/m² lower in r²SCAN+rVV10. The bare film that its change counts from is only metastable, 0.30 J/m² over one that has left the phase, in r²SCAN+rVV10.", "r²SCAN+rVV10": 8.37, "one-shot HSE06": 9.08, "HSE06": 9.12}], "agreement": {"margin": 0.05, "all methods": {"on_each_member's_sign": {"agree": 3, "disagree": 0}, "on_each_pair's_order": {"agree": 2, "disagree": 0, "too_close_to_tell": 1}}, "one-shot HSE06 against r²SCAN+rVV10": {"on_each_member's_sign": {"agree": 3, "disagree": 0}, "on_each_pair's_order": {"agree": 2, "disagree": 0, "too_close_to_tell": 1}, "mean_difference": 0.713, "mean_absolute_difference_as_percent_of_the_mean_size": 8.5, "mean_absolute_difference_in_changes_between_members_as_percent_of_their_mean_size": 10.0}, "HSE06 against r²SCAN+rVV10": {"on_each_member's_sign": {"agree": 2, "disagree": 0}, "on_each_pair's_order": {"agree": 0, "disagree": 0, "too_close_to_tell": 1}, "mean_difference": 0.76, "mean_absolute_difference_as_percent_of_the_mean_size": 9.1, "mean_absolute_difference_in_changes_between_members_as_percent_of_their_mean_size": null}}}, {"quantity": "the mean surface stress, in N/m", "methods_and_checks": ["Single points, in VASP unless another code is named, on r²SCAN+rVV10 structures that the learned potential PET-MAD searched, at 0 K with static nuclei. One-shot HSE06 is HSE06's energy and levels on r²SCAN+rVV10's orbitals, without self-consistency. It hasn't been checked against measurements. A search with twice the effort, from another seed, found a lower form, by over 0.02 J/m², in 3 of 34 films with an ending or moved ions that keep their phase. The largest gain was 0.09 J/m², or 8% of their mean surface energy. The records give the forms so found, but a film with no such start may have missed as much."], "members": [{"member": "HfO2", "note": "A film that we count as having left this phase is 0.15 J/m² lower in r²SCAN+rVV10. Any faces with which it leaves its phase are passed over, so its faces needn't be those that it has at other thicknesses.", "r²SCAN+rVV10": 0.9}, {"member": "ZrO2", "note": "A film that we count as having left this phase is 0.02 J/m² lower in r²SCAN+rVV10.", "r²SCAN+rVV10": 0.61}, {"member": "Hf0.5Zr0.5O2", "note": "A film that we count as having left this phase is 0.05 J/m² lower in r²SCAN+rVV10. The bare film that its change counts from is only metastable, 0.30 J/m² over one that has left the phase, in r²SCAN+rVV10.", "r²SCAN+rVV10": 0.62}]}]}